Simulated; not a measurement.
{"formula": "Fe4Pt15Cu", "space_group": "P4/mmm", "property": "magnetic ground state among collinear orders", "method": {"name": "r²SCAN", "program": "dft", "known_error": "On metals of V to Ni other than oxides and halides in our tests, it told rightly whether a magnet has a net moment or is an antiferromagnet in 82 of 96, made strong magnets' net moments 14% too large on average, and gave moments to 13 of 22 that have no magnetic order. Its competing phases and elements may have used any of our builds. Put on one zero, their energies agreed within 0.13 meV per atom in nine of ten, but about one magnetic run in fifty ended in another state."}, "notes": ["The moments are spins alone, and a site's is that within a sphere whose radius is about 0.4 of its atom's shortest bond.", "A label such as Fe1 counts that element's sites, in the structure's order.", "The values with spin–orbit coupling rest on a further run, with no atom moved and the spins started along c. All the others leave it out.", "r²SCAN puts the magnetic metals Cr, Fe and Co too low in energy beside many of their compounds, so one that has been made can seem unstable, most of all where that element is among its competing phases.", "Plain r²SCAN's moments in the antiferromagnetic metals that we tested were about right where the measured ones are large, but 1 to 2 μB too high where those are about 2 μB or less. Plain r²SCAN also gives moments, small or large, to many metals that have no magnetic order."], "caution": "Some of these results are doubtful; see the notes after them.", "structure": {"cell": {"a": 3.897, "c": 19.24}, "sites": [["Fe", "2g", 0, 0, 0.1981], ["Fe", "2g", 0, 0, 0.4], ["Pt", "1c", 0.5, 0.5, 0], ["Pt", "2e", 0, 0.5, 0.5], ["Pt", "2h", 0.5, 0.5, 0.2], ["Pt", "2h", 0.5, 0.5, 0.3998], ["Pt", "4i", 0, 0.5, 0.1005], ["Pt", "4i", 0, 0.5, 0.2998], ["Cu", "1a", 0, 0, 0]], "relaxed_in": "r²SCAN", "starting_structure": "a calculated one from the Alexandria database"}, "values": {"magnetic_order": "antiferromagnetic", "kind_of_order_is_decided_in_this_method": true, "net_moment_μB_per_formula_unit": 0.0, "site_moments_μB": {"Fe1": [3.57, -3.57], "Fe2": [3.61, -3.61], "Pt1": [0.16, -0.16], "Pt3": [0.19, -0.19], "Pt4": [0.17, -0.17], "Pt5": [0.23, -0.23], "Cu": [0.04, -0.04]}, "with_spin_orbit": {"sizes_of_spin_moments_μB": {"Fe": 3.58, "Pt": {"from": 0.0, "to": 0.21}}}, "without_it_on_the_same_k_points": {"sizes_of_spin_moments_μB": {"Fe": 3.59, "Pt": {"from": 0.0, "to": 0.21}}}, "list_of_orders": [{"order": "the ground state's order (spins opposed in none of the Fe1–Fe1 pairs at 3.88 Å, none of the Fe2–Fe2 pairs at 3.88 Å, all at 3.91 Å and none of the Fe1–Fe1 pairs at 7.61 Å)", "energy_meV_per_magnetic_atom": -4.6}, {"order": "spins opposed in half of the Fe1–Fe1 pairs at 3.88 Å, half of the Fe2–Fe2 pairs at 3.88 Å, none at 3.91 Å and all of the Fe1–Fe1 pairs at 7.61 Å", "energy_meV_per_magnetic_atom": -1.9}, {"order": "parallel spins", "energy_meV_per_magnetic_atom": 0}, {"order": "spins opposed in all of the Fe1–Fe1 pairs at 3.88 Å, all of the Fe2–Fe2 pairs at 3.88 Å, none at 3.91 Å and none of the Fe1–Fe1 pairs at 7.61 Å", "energy_meV_per_magnetic_atom": 16.0}]}, "ground_state": {"method": "r²SCAN", "program": "dft", "energy_above_hull_meV_per_atom": 3}, "notes_on_the_results": {"notes": ["By their coarse meshes of k-points, the list's energies can be several meV off.", "Spins are opposed in all of the Fe2–Fe2 pairs at 3.85 Å and in all of the Fe1–Fe2 pairs at 3.88 Å.", "This is the lowest state found from 27 collinear starts. The list's distances and energies, per Fe, are from rougher runs with fewer k-points, on the structure relaxed from parallel spins. With the two compared states relaxed and with the full k-points, this state lies 5.4 meV per Fe below parallel spins. The list leaves out further states, from +0.8 up."]}}